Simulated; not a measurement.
{"formula": "La2Pd4In3", "space_group": "Cmce", "property": "Bader charges", "method": {"name": "r²SCAN, with Bader's analysis of the density", "program": "our DFT code", "known_error": "In our tests on over 100 crystals, our DFT code's and VASP's mean charges of an element differed by 0.01 e in the median, and by about 0.3 e at most, in perchlorates, where our DFT code's match a calculation with all the electrons."}, "notes": ["Sites are numbered by element in the order of the structure's list, and are given only where an element's atoms differ by 0.05 e or more.", "A Bader charge is not an oxidation state: in a salt it's usually smaller, and in an alloy it also counts how the atoms share the space.", "Our own script averages the atoms' charges, and gives any maximum of the density on a bond between two like atoms of a non-metal or metalloid to those atoms.", "Electrons between the atoms, as in an electride, count as an atom's unless the density has a maximum there."], "structure": {"cell": {"a": 6.12, "b": 17.076, "c": 7.466}, "sites": [["La", "8f", 0, 0.1052, 0.4235], ["Pd", "8e", 0.25, 0.4267, 0.25], ["Pd", "8f", 0, 0.1671, 0.0207], ["In", "4a", 0, 0, 0], ["In", "8e", 0.25, 0.2636, 0.25]], "relaxed_in": "r²SCAN", "starting_structure": "a calculated one from the Alexandria database"}, "values": {"mean_charges_e": {"La": 1.49, "Pd": -0.87, "In": 0.18}, "charges_of_unlike_sites_e": {"Pd1": -0.81, "Pd2": -0.94, "In1": 0.12, "In2": 0.2}, "mean_basin_volumes_Å3": {"La": 22.5, "Pd": 22.0, "In": 20.7}}, "ground_state": {"method": "r²SCAN", "program": "our DFT code", "energy_above_hull_meV_per_atom": 34, "magnetic_order": "none"}, "run_times": {"this_property": ["Our DFT code, r²SCAN single point with Bader charges (18 atoms, 216 k-points): 23 s on 16 vCPUs (Intel Xeon)."]}}